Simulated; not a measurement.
{"formula": "La3Nb8O24", "space_group": "C2/m", "property": "surface energy and work function", "of": {"face": "(1 0 0)", "termination": "half a plane of La2O2, with 2 O at 0.77 Å beneath it as cut"}, "method": {"name": "r²SCAN on a slab", "program": "dft"}, "notes": ["The cut leaves half of one plane on each side, and a face that ends in a whole plane can have very different values.", "The cut breaks 17.2 La–O (2.59 to 2.92 Å) and 8.6 Nb–O (1.91 to 2.02 Å) bonds per nm², for the two new faces together.", "The slab is bare and stoichiometric. A learned potential (PET-OMat) chose its cut and starting positions, from which r²SCAN relaxed it."], "caution": "Some of these results are doubtful; see the notes after them.", "values": {"surface_energy_J_per_m2": null, "work_function_eV": null}, "structure": {"cell": {"a": 15.712, "b": 7.836, "c": 8.886, "beta": 116.19}, "sites": [["La", "2a", 0, 0, 0], ["La", "4i", 0.2478, 0, -0.0004], ["Nb", "8j", 0.0581, 0.2539, 0.7392], ["Nb", "8j", 0.1882, 0.2529, 0.2607], ["O", "4f", 0.25, 0.25, 0.5], ["O", "4h", 0, 0.2662, 0.5], ["O", "4i", 0.0658, 0, 0.7561], ["O", "4i", 0.1862, 0, 0.2387], ["O", "4i", 0.315, 0, 0.7775], ["O", "4i", 0.4245, 0, 0.2172], ["O", "8j", 0.0579, 0.2398, 0.232], ["O", "8j", 0.1279, 0.2232, -0.0002], ["O", "8j", 0.1943, 0.2498, 0.7769]], "relaxed_in": "r²SCAN", "starting_structure": "a calculated one from the Materials Project", "slab": {"atoms": 70, "thickness_A": 14.1, "surface_cell": {"a": 7.84, "b": 8.89, "gamma": 90.0}}}, "ground_state": {"method": "r²SCAN", "program": "dft", "energy_above_hull_meV_per_atom": 12, "magnetic_order": "none"}, "notes_on_the_results": {"notes": ["More than 3.5 Å below the face, neighbouring atoms move 0.5 Å against each other as the slab relaxes, so it may no longer be a piece of this crystal. So its figures are unreliable, and none is given as a value.", "The remaining notes are on the crystal's structure and ground state.", "The ground state's Fermi level lies about 0.5 eV above a gap of about 2.3 eV, with 1 electron between them for every 35 atoms. A functional without exact exchange, or a high symmetry, can spread out a carrier that the real crystal traps."], "on_the_method": {"known_error": "None applies, since it gives no value."}}, "run_times": {"this_property": ["The learned potential PET-OMat, first guess at the structure, which DFT may not use (35 atoms): 10 s on 4 vCPUs (AMD EPYC).", "The learned potential PET-OMat, screening and relaxations of candidate slabs, 5 runs: from 1.9 min (at most 112 atoms, 1 face) to 14 min (at most 112 atoms, 12 faces) on 16 vCPUs, summing to 27 min.", "r²SCAN relaxation in a fixed cell, 6 runs (70 atoms, cell with vacuum): from 2.8 min (20 k-points, 10 steps) to 7.6 min (25 k-points, 14 steps) on 16 vCPUs, summing to 26 min.", "r²SCAN relaxation in a fixed cell, 2 runs (70 atoms, 25 k-points, cell with vacuum): 6 s (6 steps) and 12 s (11 steps) on one H100 GPU.", "r²SCAN single point, 8 runs: from 61 s (35 atoms, 420 k-points) to 4.9 min (70 atoms, 49 k-points, cell with vacuum) on 16 vCPUs, summing to 23 min.", "r²SCAN single point, 4 runs: from 4 s (35 atoms, 441 k-points) to 8 s (70 atoms, 49 k-points, cell with vacuum) on one H100 GPU, summing to 24 s.", "Together these used 20 vCPU-hours and 43 s of an H100.", "These runs were for 8 cuts of its faces together."]}}